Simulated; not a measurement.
{"formula": "SrBiTaO6", "space_group": "P-31c", "property": "band gap", "method": {"name": "HSE06, without phonons or spin–orbit coupling, but for the values that name the coupling", "program": "dft", "known_error": "In our tests on 25 oxides of early transition metals to which it gave 2 to 4 eV, HSE06 missed the measured gap, mostly an edge of absorption, by 0.4 eV on average, and was usually too wide."}, "notes": ["HSE06's band edges were sought on its k-mesh, at points where the ground state's bands lie at or near their edges, and where its own levels pointed to a narrower gap. So a place that symmetry doesn't fix is usually taken from those bands, and is only rough.", "The change that spin–orbit coupling makes to the gap is from HSE06 made self-consistent with it.", "Coordinates of k are in the reciprocal axes of the conventional cell."], "values": {"band_gap_eV": 3.09, "gap_type": "indirect", "valence_top_at": "near k = (0.65, −0.31, 0.48)", "conduction_bottom_at": "Γ", "least_direct_gap_eV": 3.19, "least_direct_gap_at": "Γ", "band_gap_with_spin_orbit_eV": 3.13, "least_direct_gap_with_spin_orbit_eV": 3.21}, "structure": {"cell": {"a": 5.475, "c": 10.594}, "sites": [["Sr", "2b", 0, 0, 0], ["Bi", "2c", "1/3", "2/3", 0.25], ["Ta", "2d", "2/3", "1/3", 0.25], ["O", "12i", 0.0145, 0.386, 0.6438]], "relaxed_in": "r²SCAN", "starting_structure": "a calculated one from the Alexandria database"}, "ground_state": {"method": "r²SCAN", "program": "dft", "energy_above_hull_meV_per_atom": 80, "band_gap_eV": 2.15, "band_gap_with_spin_orbit_eV": 2.18, "magnetic_order": "none"}, "run_times": {"this_property": ["HSE06 single point with band energies, 2 runs (18 atoms): 12 s (18 k-points, bands at 1 k-point) and 33 s (48 k-points, bands at 3 k-points) on 16 vCPUs (AMD EPYC).", "HSE06+SOC single point with band energies (18 atoms, 18 k-points, bands at 1 k-point): 94 s on 16 vCPUs (AMD EPYC).", "Together these used 37 vCPU-minutes."]}}